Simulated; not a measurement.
{"formula": "ThCr2Ge2", "space_group": "I4/mmm", "property": "plasma frequency and Fermi velocity", "method": {"name": "r²SCAN", "program": "The DFT code and BoltzTraP2 26.3.1", "known_error": "In our tests on 28 metals, its plasma frequencies missed the measured ones by 13% in the median and were mostly too high, most of all in the magnets Fe and FeSn, at 1.7 and 2.6 times the measured."}, "notes": ["BoltzTraP2 interpolated the bands from 3434 irreducible k-points. The sums over the Fermi surface are at 300 K, without spin–orbit coupling. The plasma frequency is Drude's, unscreened. All electrons are taken to have one mean free path λ, which isn't calculated. Correlations that make electrons heavier are left out.", "These are the figures of the magnetic order that is given, and can change much with that order.", "The remaining notes are on the crystal's structure and ground state.", "r²SCAN can give a metal moments that are too large, or that the real one lacks, and can choose the wrong order.", "r²SCAN's large moments on Cr made several metals' volumes over 5% too large in our tests."], "structure": {"cell": {"a": 4.197, "c": 10.775}, "sites": [["Th", "2a", 0, 0, 0], ["Cr", "4d", 0, 0.5, 0.25], ["Ge", "4e", 0, 0, 0.3835]], "relaxed_in": "r²SCAN", "starting_structure": "a calculated one from the Materials Project"}, "values": {"plasma_frequency_eV": 2.19, "rms_fermi_velocity_1e5_m_per_s": 3.23, "resistivity_times_mean_free_path_1e-16_ohm_m2": 34.4, "lowest_plasma_frequency_eV": 2.06, "highest_plasma_frequency_eV": 2.26, "resistivity_times_mean_free_path_along_best_axis_1e-16_ohm_m2": 32.7, "resistivity_times_mean_free_path_along_worst_axis_1e-16_ohm_m2": 38.3}, "ground_state": {"method": "r²SCAN", "program": "dft", "energy_above_hull_meV_per_atom": 0, "magnetic_order": "antiferromagnetic"}, "notes_on_the_results": {"notes": ["The plasma frequency is 2.26 eV in the ab plane and 2.06 along c, with a root mean square of 2.19. On their own k-mesh, these sums have 0.33 states per eV and atom at the Fermi level.", "The resistivity times λ is 32.7 × 10⁻¹⁶ Ω m² in the ab plane and 38.3 along c, with a harmonic mean of 34.4."]}, "run_times": {"this_property": ["r²SCAN single point with band energies (5 atoms, 864 k-points, bands at 89 k-points, spin-polarised): 30 s on 4 vCPUs (AMD EPYC).", "r²SCAN single point with band energies, 10 runs (5 atoms, 864 k-points, spin-polarised): from 15 s (bands at 187 k-points) to 47 s (bands at 1,144 k-points) on 16 vCPUs (AMD EPYC), summing to 4.8 min.", "BoltzTraP2, band interpolation and Boltzmann transport, 4 runs (5 atoms, 4 bands): from 3 s (89 irreducible k-points) to 12 s (1,237 irreducible k-points) on 4 vCPUs (AMD EPYC), summing to 23 s.", "BoltzTraP2, band interpolation and Boltzmann transport (5 atoms, 4 bands, 3,434 irreducible k-points): 79 s on 32 vCPUs (AMD EPYC).", "Together these used 2.0 vCPU-hours."]}}